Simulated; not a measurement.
{"material": "HfO2 with Si on 6.25% of the cation sites, stress-free", "series": ["Fluorite oxides with 2 Si on cation sites, in a cell of 32 formula units, stress-free: the host changes", "HfO2 with n Si on cation sites, in a cell of 32 formula units, stress-free: the number n changes", "HfO2 with 2 X on cation sites, in a cell of 32 formula units, stress-free: the element X changes", "HfO2 with 2 Si on cation sites, in a cell of 32 formula units, stress-free: the dopants' arrangement changes"], "method": "Plane-wave PAW DFT in our DFT code, with static nuclei, in a neutral periodic cell of 32 formula units, Hf30Si2O64. Structures were searched with the learned potential PET-MAD, which also proposed the steps, and relaxed on r²SCAN+rVV10's forces at the k-point (¼, ¼, ¼). Values in r²SCAN, PBEsol and LDA are each relaxed again in that functional, on its own lattice, and HSE06's are single points on the r²SCAN+rVV10 structures. Energies, gaps and charges are taken on four k-points that include Γ, after a search for lower electronic states, which also tries spin in the main method, and in the others if the gap is narrow. A gap is between the last filled and the first empty level there, a defect's included. The smooth cutoff is centred at 570 eV, or 510 eV in HSE06. The cell's edges are free and its angles held. The polar phase's long axis is a, its polar and spacer layers alternate along b, and its polar axis is c. Space groups are those of the pure oxides. The starting state was tested for a plateau by relaxing its atoms further, towards 0.001 eV/Å, and then its cell if they moved, and any fall of over 0.5 meV per formula unit was kept. The reversed states and any minimum on a route weren't tested so. The cations are in one fixed quasi-random arrangement. Coordinations are Hoppe's effective ones, with their weighted bond lengths. The dopants' and vacancies' sites aren't searched again in the reversed state, so it can differ in energy. Uniform reversal is a climbing elastic band on which the rows of anions along c are held in step, as is the ions' net shift along a and b. The atoms are otherwise free. A barrier is its top over the starting state. That top wasn't tested for a second unstable direction, so a lower way may lie beside it. The polarisation is half the charge that a reversal moves along c, by Berry phases. Those phases, and the images' and the reversed state's energies, are at (¼, ¼, ¼). The steepest slope is the field along c at which the band's own path would run downhill throughout. Nothing is relaxed in a field, so it only estimates the intrinsic coercive field. Real films switch by nuclei and moving walls, at lower fields. The free path holds no atoms, and its barrier depends on the cell's size. It was searched with PET-MAD, on which its way between the saddles rests. The other methods have only the saddle that is highest in the main one.", "known_errors": ["The checks against measurements give mean differences, for r²SCAN+rVV10 unless another method is named. Our marks were set beforehand. A value's is in brackets, and changes between compositions or stresses have to be within 50% of their size, with 80% going the right way.", "The polarisation by the tetragonal route, against spontaneous ones inferred from Y-doped HfO2 films: 12% off on 3 values (mark 20%). This met our marks.", "That polarisation, against √3 times the remanent one of (111) HfO2 films with Ce, Y or Zr: 2.1 times as large on 5 values (mark 20%); the changes are 46% off; 2 of 2 go the right way. This missed our marks. A remanent value counts only the part of a film that is polar and switches.", "The steepest slope of a uniform reversal's energy against its polarisation, on the route where it's least, against the coercive fields along c of (111) HfO2 films with Ce, Y or Zr: 7.7 times as large on 5 values (mark 50%). This missed our marks. Films switch by nuclei and moving walls.", "Barriers have no measured values. Other dopants weren't checked, nor the effects of vacancies or strain.", "VASP's r²SCAN+rVV10 differs by 4% on 22 barriers (of 74 meV per formula unit on average).", "In undoped crystals, on 24 barriers (of 106 meV per formula unit on average), the differences from the RPA are 5% for r²SCAN+rVV10, 7% for r²SCAN, 5% for PBEsol, 9% for LDA and 12% for HSE06.", "The free path is searched twice, the second time harder, and the lower sound one is kept. ", "Our DFT code warns that the Berry phases' mesh is coarse, but 2×2×4 k-points changed 15 polarisations by 0.3% at most.", "Another quasi-random arrangement of the dopants changed 48 uniform barriers by 11% on average, and 37 meV per formula unit at most."], "doubts": ["Some of these results are doubtful; see the notes after them."], "starting_state": {"r²SCAN+rVV10": {"a_b_c_A": [5.27, 4.988, 5.017], "volume_per_cation_site_A3": 32.97, "by_element": {"Si": {"coordination": 5.3, "bond_A": 1.798, "bader_charge_e": 3.3}, "Hf": {"coordination": 6.4, "bond_A": 2.115, "bader_charge_e": 2.73}, "O": {"coordination": 3.1, "bond_A": 2.08, "bader_charge_e": -1.38}}, "mean_anion_shifts_from_fluorite_A": {"tetragonal_along_a": 0.396, "polar_along_c": 0.221, "antipolar_along_c": 0.27}}, "gap_eV": {"r²SCAN+rVV10": 4.91, "HSE06": 6.09}}, "uniform_reversal": {"by the tetragonal structure": {"motion": "The threefold oxygens go back through their fluorite sites, and the same layers end polar.", "barrier_meV_per_formula_unit": {"r²SCAN+rVV10": 33.0, "r²SCAN": 30.8, "PBEsol": 36.6, "LDA": 39.9, "HSE06": 28.5}, "polarisation_uC_per_cm2": {"r²SCAN+rVV10": 42.6, "r²SCAN": 39.3, "PBEsol": 43.6, "LDA": 47.1}, "steepest_slope_as_a_field_there_and_back_MV_per_cm": {"r²SCAN+rVV10": [11.4, 21.3], "r²SCAN": [11.2, 28.5], "PBEsol": [10.8, 20.8], "LDA": [11.9, 19.4]}, "reversed_state's_energy_meV_per_formula_unit": {"r²SCAN+rVV10": 6.3, "r²SCAN": 3.1, "PBEsol": 8.6, "LDA": 11.3}, "r²SCAN+rVV10": {"tetragonal_minimum": "a distorted one, in which only 60% of the Hf and Zr that could have eight bonds keep them", "note": "A structure on the way lies below both polar states, so they're only metastable against it.", "anions'_mean_travel_against_the_cations_A": 0.456, "effective_charge_of_an_anion_over_that_travel_e": -1.92, "images": {"charge_switched_uC_per_cm2": [0.0, 5.9, 11.4, 16.4, 25.4, 33.8, 40.1, 45.0, 51.0, 56.9, 62.0, 66.8, 70.4, 72.8, 78.6, 84.0, 85.2], "energy_meV_per_formula_unit": [0.0, 6.8, 14.2, 15.1, 7.7, -6.7, -13.2, -9.4, 1.9, 15.6, 24.9, 30.0, 32.6, 33.3, 23.7, 7.1, 6.3], "largest_force_left_eV_per_A": 0.06}}, "top": {"r²SCAN+rVV10": {"a_b_c_A": [5.28, 5.019, 5.017], "volume_per_cation_site_A3": 33.24, "by_element": {"Si": {"coordination": 4.0, "bond_A": 1.713, "bader_charge_e": 3.29}, "Hf": {"coordination": 6.2, "bond_A": 2.109, "bader_charge_e": 2.73}, "O": {"coordination": 2.9, "bond_A": 2.061, "bader_charge_e": -1.38}}, "mean_anion_shifts_from_fluorite_A": {"tetragonal_along_a": 0.386, "polar_along_c": -0.171, "antipolar_along_c": -0.189}}, "gap_eV": {"r²SCAN+rVV10": 4.86, "HSE06": 6.04}}}, "with the layers changing roles": {"motion": "The spacer layers turn polar as the polar ones turn into spacers. Halfway is the Pbcn structure, or the tetragonal one where the antipolar shift vanishes.", "barrier_meV_per_formula_unit": {"r²SCAN+rVV10": 38.2, "PBEsol": 38.1, "HSE06": 10.3}, "HSE06_along_the_band": {"about": "The r²SCAN+rVV10 top is image 8, where the start is 0. HSE06 was run on each inner image whose r²SCAN+rVV10 energy over the start is positive and exceeds 80% of HSE06's at that top, and its highest counts as its top. Its own path wasn't relaxed.", "energy_by_image_meV_per_formula_unit": {"1": 0.0, "2": 6.1, "3": 2.9, "4": -4.3, "5": -14.4, "6": -18.6, "7": -8.4, "8": 5.6, "9": 10.3, "10": 8.1, "11": -0.9}}, "another_way": "In r²SCAN+rVV10 this band keeps an antipolar shift halfway, as the Pbcn structure does. A second band to the same state, begun by the tetragonal structure, has a barrier of 44.5 meV per formula unit.", "polarisation_uC_per_cm2": {"r²SCAN+rVV10": 41.3, "r²SCAN": 38.1, "PBEsol": 42.2, "LDA": 45.4}, "steepest_slope_as_a_field_there_and_back_MV_per_cm": {"r²SCAN+rVV10": [9.1, 9.5], "r²SCAN": [10.5, 10.5], "PBEsol": [8.9, 7.8], "LDA": [13.9, 13.8]}, "reversed_state's_energy_meV_per_formula_unit": {"r²SCAN+rVV10": -0.5, "r²SCAN": -3.2, "PBEsol": 1.7, "LDA": 0.0}, "antipolar_shift_near_halfway_A": {"r²SCAN+rVV10": 0.37, "r²SCAN": 0.38, "PBEsol": 0.37, "LDA": 0.34}, "r²SCAN+rVV10": {"anions'_mean_travel_against_the_cations_A": 0.444, "effective_charge_of_an_anion_over_that_travel_e": -1.92, "images": {"charge_switched_uC_per_cm2": [0.0, 8.9, 17.9, 28.2, 32.2, 36.9, 40.8, 44.8, 52.1, 59.1, 67.7, 76.0, 82.7], "energy_meV_per_formula_unit": [0.0, 8.7, 25.3, 35.3, 34.0, 29.8, 28.5, 33.1, 38.3, 34.4, 21.9, 7.1, -0.5], "largest_force_left_eV_per_A": 0.05}}, "top": {"r²SCAN+rVV10": {"a_b_c_A": [5.492, 4.939, 5.083], "volume_per_cation_site_A3": 34.47, "by_element": {"Si": {"coordination": 5.4, "bond_A": 1.798, "bader_charge_e": 3.31}, "Hf": {"coordination": 5.8, "bond_A": 2.083, "bader_charge_e": 2.73}, "O": {"coordination": 2.8, "bond_A": 2.051, "bader_charge_e": -1.39}}, "mean_anion_shifts_from_fluorite_A": {"tetragonal_along_a": 0.498, "polar_along_c": -0.065, "antipolar_along_c": 0.321}}, "gap_eV": {"r²SCAN+rVV10": 5.29, "HSE06": 6.46}}}, "across the cation planes": {"motion": "The threefold oxygens go on through a plane of cations, by the Pbcm structure. That moves charge the opposite way to the other two routes.", "barrier_meV_per_formula_unit": {"r²SCAN+rVV10": 191.3, "r²SCAN": 201.0, "PBEsol": 192.0, "LDA": 172.4, "HSE06": 215.5}, "polarisation_uC_per_cm2": {"r²SCAN+rVV10": 81.0, "r²SCAN": 83.2, "PBEsol": 80.2, "LDA": 79.0}, "steepest_slope_as_a_field_there_and_back_MV_per_cm": {"r²SCAN+rVV10": [20.3, 20.2], "r²SCAN": [20.4, 20.3], "PBEsol": [20.8, 20.7], "LDA": [22.9, 23.0]}, "reversed_state's_energy_meV_per_formula_unit": {"r²SCAN+rVV10": 0.1, "r²SCAN": 0.1, "PBEsol": 0.1, "LDA": 0.2}, "r²SCAN+rVV10": {"anions'_mean_travel_against_the_cations_A": 0.813, "effective_charge_of_an_anion_over_that_travel_e": -2.05, "images": {"charge_switched_uC_per_cm2": [0.0, 9.5, 23.0, 38.6, 58.3, 80.7, 103.4, 123.1, 138.9, 152.5, 161.9], "energy_meV_per_formula_unit": [0.0, 12.5, 63.2, 120.1, 172.5, 191.3, 172.4, 120.7, 63.5, 12.6, 0.1], "largest_force_left_eV_per_A": 0.04}}, "top": {"r²SCAN+rVV10": {"a_b_c_A": [5.264, 4.912, 5.015], "volume_per_cation_site_A3": 32.42, "by_element": {"Si": {"coordination": 3.9, "bond_A": 1.674, "bader_charge_e": 3.28}, "Hf": {"coordination": 6.2, "bond_A": 2.114, "bader_charge_e": 2.72}, "O": {"coordination": 2.8, "bond_A": 2.049, "bader_charge_e": -1.38}}, "mean_anion_shifts_from_fluorite_A": {"tetragonal_along_a": 0.376, "polar_along_c": 0.626, "antipolar_along_c": 0.626}}, "gap_eV": {"r²SCAN+rVV10": 4.67, "HSE06": 5.71}}}}, "easiest_uniform_route": {"r²SCAN+rVV10": "by the tetragonal structure", "PBEsol": "by the tetragonal structure or with the layers changing roles (within 2 meV)", "LDA": "by the tetragonal structure", "HSE06": "with the layers changing roles"}, "lowest_free_path_found": {"search": "PET-MAD relaxed 14 paths, towards 3 reversed states. The one that was kept, by its r²SCAN+rVV10 top, began as the route by the tetragonal structure, taken as a moving front. It has 4 high summits in PET-MAD, of which r²SCAN+rVV10 refined 1.", "barrier_meV_per_formula_unit": {"r²SCAN+rVV10": 11.9, "r²SCAN": 14.2, "PBEsol": 17.1, "LDA": 12.5}, "PET-MAD": {"deepest_well_on_the_way_under_both_polar_states_meV_per_formula_unit": 20}, "r²SCAN+rVV10": {"barrier_eV_per_cell": 0.38, "barrier_over_the_lowest_uniform_one": 0.36, "rows_of_oxygen_at_the_top": {"under a fifth of the way": 1, "on their way": 6, "over four fifths of the way": 1}}, "top": {"r²SCAN+rVV10": {"a_b_c_A": [5.183, 5.029, 5.041], "volume_per_cation_site_A3": 32.85, "by_element": {"Si": {"coordination": 3.7, "bond_A": 1.667, "bader_charge_e": 3.29}, "Hf": {"coordination": 6.5, "bond_A": 2.124, "bader_charge_e": 2.74}, "O": {"coordination": 3.0, "bond_A": 2.072, "bader_charge_e": -1.39}}, "mean_anion_shifts_from_fluorite_A": {"tetragonal_along_a": 0.315, "polar_along_c": 0.002, "antipolar_along_c": -0.006}}, "gap_eV": {"r²SCAN+rVV10": 4.89, "HSE06": 6.07}}}, "changes": {"from": "HfO2, stress-free", "the barrier to uniform reversal by the tetragonal structure, in meV per formula unit": {"r²SCAN+rVV10": -52.6, "r²SCAN": -53.8, "PBEsol": -43.2, "LDA": -39.0, "HSE06": -51.7, "methods_agree_on_the_sign": "yes"}, "the barrier to uniform reversal with the layers changing roles, in meV per formula unit": {"HSE06": -41.7, "methods_agree_on_the_sign": "yes"}, "the barrier to uniform reversal across the cation planes, in meV per formula unit": {"r²SCAN+rVV10": 23.6, "r²SCAN": 19.0, "PBEsol": 21.5, "LDA": 6.2, "HSE06": 15.4, "methods_agree_on_the_sign": "yes"}, "the barrier on the lowest free path found, in meV per formula unit": {"r²SCAN+rVV10": -49.0, "r²SCAN": -51.2, "PBEsol": -42.9, "LDA": -47.2, "methods_agree_on_the_sign": "yes", "note": "The two paths lead to different reversed states, by different routes, which the methods can rank differently."}, "the polarisation that reverses by the tetragonal structure, in μC/cm²": {"r²SCAN+rVV10": -11.3, "r²SCAN": -12.9, "PBEsol": -10.8, "LDA": -9.8, "methods_agree_on_the_sign": "yes"}, "the polarisation that reverses across the cation planes, in μC/cm²": {"r²SCAN+rVV10": 12.8, "r²SCAN": 13.9, "PBEsol": 12.5, "LDA": 11.6, "methods_agree_on_the_sign": "yes"}}, "r²SCAN+rVV10_structure_at_the_top_by_the_tetragonal_structure": {"cell_A": [[10.56, 0.0, 0.0], [0.0, 10.038, 0.0], [0.0, 0.0, 10.034]], "fractional_positions": {"Si": "0.9940 0.9890 0.0189; 0.2486 0.5023 0.2708", "Hf": "0.9882 0.0120 0.5300; 0.0152 0.2388 0.2665; 0.0141 0.2349 0.7888; 0.9869 0.4992 0.0231; 0.9860 0.5039 0.5252; 0.0066 0.7530 0.2704; 0.0158 0.7452 0.7778; 0.2708 0.0054 0.2762; 0.2623 0.0012 0.7783; 0.2507 0.2554 0.0370; 0.2390 0.2497 0.5248; 0.2559 0.5041 0.7799; 0.2435 0.7427 0.0294; 0.2310 0.7394 0.5161; 0.4888 0.0050 0.0242; 0.4826 0.0057 0.5320; 0.5225 0.2413 0.2824; 0.5062 0.2472 0.7787; 0.4882 0.5140 0.0316; 0.4808 0.4983 0.5224; 0.5213 0.7465 0.2736; 0.5106 0.7399 0.7715; 0.7721 0.9989 0.2714; 0.7626 0.0102 0.7804; 0.7305 0.2501 0.0178; 0.7361 0.2391 0.5290; 0.7677 0.5010 0.2777; 0.7640 0.5089 0.7722; 0.7395 0.7420 0.0247; 0.7363 0.7445 0.5304", "O": "0.1708 0.1408 0.1741; 0.1066 0.1282 0.4105; 0.1388 0.1153 0.6622; 0.0940 0.0930 0.9285; 0.0778 0.3507 0.1075; 0.1756 0.3847 0.3600; 0.0742 0.3503 0.6175; 0.1687 0.3450 0.8687; 0.1569 0.6082 0.1694; 0.0821 0.6386 0.4114; 0.1381 0.6119 0.6512; 0.1088 0.6098 0.9053; 0.0755 0.8666 0.0959; 0.1720 0.8554 0.3515; 0.0732 0.8527 0.6112; 0.1802 0.8391 0.8543; 0.4074 0.1425 0.1524; 0.3572 0.1297 0.4083; 0.3860 0.1418 0.6557; 0.3509 0.1360 0.9066; 0.3209 0.4222 0.1434; 0.4233 0.3726 0.3834; 0.3248 0.3993 0.6253; 0.4101 0.3927 0.8847; 0.4024 0.6638 0.1372; 0.3253 0.6034 0.3801; 0.3858 0.6445 0.6387; 0.3569 0.6383 0.8960; 0.3246 0.9096 0.1053; 0.4219 0.8866 0.3698; 0.3179 0.9034 0.6086; 0.4271 0.9010 0.8590; 0.6606 0.1188 0.1532; 0.6094 0.1067 0.4069; 0.6364 0.1115 0.6577; 0.6028 0.1181 0.9034; 0.5729 0.3557 0.1152; 0.6771 0.3496 0.3649; 0.5724 0.3489 0.6144; 0.6647 0.3591 0.8598; 0.6466 0.6111 0.1493; 0.5960 0.6101 0.3997; 0.6375 0.6118 0.6503; 0.6061 0.6133 0.8995; 0.5851 0.8608 0.1180; 0.6782 0.8505 0.3643; 0.5740 0.8504 0.6134; 0.6748 0.8537 0.8650; 0.9321 0.0965 0.1382; 0.8583 0.1445 0.3926; 0.8883 0.1447 0.6520; 0.8513 0.1516 0.8974; 0.8317 0.3861 0.1169; 0.9292 0.4024 0.3578; 0.8187 0.4063 0.6052; 0.9207 0.4028 0.8576; 0.8983 0.6281 0.1512; 0.8454 0.6404 0.3999; 0.8893 0.6434 0.6522; 0.8604 0.6434 0.8999; 0.8358 0.8808 0.1204; 0.9273 0.9048 0.3679; 0.8247 0.9053 0.6165; 0.9309 0.9121 0.8803"}}, "notes_on_the_results": {"doubts": ["In PET-MAD the free path passes through a structure 20 meV per formula unit below both polar states. The barrier that is given counts from the start, and the climb out of that structure is larger."]}, "run_times": ["tighter r²SCAN+rVV10 relaxations of the phases in our DFT code, 15 runs (96 atoms): 108 to 327 s each on 8 vCPUs (Intel Xeon).", "one route's r²SCAN+rVV10 relaxations and elastic bands in our DFT code, with starts and steps from PET-MAD, 3 runs (96 atoms): 1,039 to 3,285 s each on 4 vCPUs (AMD EPYC).", "one route's r²SCAN+rVV10 relaxations and elastic bands in our DFT code, with starts and steps from PET-MAD (96 atoms): 322 s on 16 vCPUs (AMD EPYC).", "a search for paths with PET-MAD, and its r²SCAN+rVV10 saddles in our DFT code (96 atoms): 965 s on 8 vCPUs (AMD EPYC).", "a search for paths with PET-MAD, and its r²SCAN+rVV10 saddles in our DFT code (96 atoms): 1,021 s on 16 vCPUs (AMD EPYC).", "r²SCAN+rVV10 single points in our DFT code, with a search for lower electronic states and Bader charges (96 atoms): 918 s on 16 vCPUs (AMD EPYC).", "the phases, bands and saddle relaxed again in r²SCAN, in our DFT code, with steps from PET-MAD (96 atoms): 2,836 s on 8 vCPUs (AMD EPYC).", "tighter r²SCAN relaxations of the phases in our DFT code (96 atoms): 392 s on 8 vCPUs (Intel Xeon).", "r²SCAN single points in our DFT code, with a search for lower electronic states (96 atoms): 619 s on 16 vCPUs (AMD EPYC).", "the phases, bands and saddle relaxed again in PBEsol, in our DFT code, with steps from PET-MAD (96 atoms): 1,581 s on 8 vCPUs (AMD EPYC).", "tighter PBEsol relaxations of the phases in our DFT code (96 atoms): 279 s on 8 vCPUs (Intel Xeon).", "PBEsol single points in our DFT code, with a search for lower electronic states (96 atoms): 110 s on 16 vCPUs (AMD EPYC).", "the phases, bands and saddle relaxed again in LDA, in our DFT code, with steps from PET-MAD (96 atoms): 3,651 s on 8 vCPUs (AMD EPYC).", "tighter LDA relaxations of the phases in our DFT code (96 atoms): 211 s on 8 vCPUs (Intel Xeon).", "LDA single points in our DFT code, with a search for lower electronic states (96 atoms): 113 s on 16 vCPUs (AMD EPYC).", "HSE06 single points in our DFT code, with a search for lower electronic states (96 atoms): 75 s on one H200.", "r²SCAN+rVV10 single points in our DFT code, with a search for lower electronic states and Berry phases (96 atoms): 1,749 s on 8 vCPUs (AMD EPYC).", "r²SCAN single points in our DFT code, with a search for lower electronic states and Berry phases (96 atoms): 1,814 s on 16 vCPUs (AMD EPYC).", "PBEsol single points in our DFT code, with a search for lower electronic states and Berry phases (96 atoms): 385 s on 16 vCPUs (AMD EPYC).", "LDA single points in our DFT code, with a search for lower electronic states and Berry phases (96 atoms): 476 s on 16 vCPUs (AMD EPYC).", "r²SCAN+rVV10 single points in our DFT code, with a search for lower electronic states, 2 runs (96 atoms): 217 to 224 s each on 8 vCPUs (AMD EPYC).", "one route's r²SCAN+rVV10 relaxations and elastic bands in our DFT code, with starts and steps from PET-MAD (96 atoms): 681 s on 8 vCPUs (AMD EPYC).", "r²SCAN+rVV10 single points in our DFT code, with a search for lower electronic states (96 atoms): 170 s on 16 vCPUs (Intel Xeon).", "HSE06 single points in our DFT code, with a search for lower electronic states (96 atoms): 96 s on one H100."]}